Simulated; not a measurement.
{"formula": "Ta3SeI3Br4", "space_group": "P3m1", "property": "electric field gradients and quadrupole couplings", "method": {"name": "r²SCAN+rVV10", "program": "dft", "known_error": "In our tests on 74 crystals, 83 quadrupole couplings of various elements lay typically 10% from the measured ones, and within 25% four times in five, though small ones can be far off."}, "notes": ["The gradients are for atoms at rest. Vzz is the tensor's principal value of largest size. A coupling is the size of eQVzz/h, for the isotope's tabulated quadrupole moment Q (Stone, IAEA, INDC(NDS)-0833, 2021). A site's number counts its element's sites in the structure's order.", "Spin–orbit coupling is left out, which can move the gradients at and beside Ta and I. In our tests it moved some heavy elements' by next to nothing, and Bi's in Bi₂Se₃ by over half."], "caution": "Some of these results are doubtful; see the notes after them.", "values": {"sites": {"Ta": {"Vzz_1e21_V_per_m2": -15.8, "asymmetry": 0.1, "isotope": "181Ta", "quadrupole_coupling_size_MHz": 1213, "highest_NQR_line_MHz": 260}, "Se": {"Vzz_1e21_V_per_m2": -0.67, "asymmetry": 0.0}, "I": {"Vzz_1e21_V_per_m2": -30.5, "asymmetry": 0.84, "isotope": "127I", "quadrupole_coupling_size_MHz": 508, "highest_NQR_line_MHz": 138}, "Br1": {"Vzz_1e21_V_per_m2": -13.2, "asymmetry": 0.0, "Vzz_axis": "along c", "isotope": "79Br", "quadrupole_coupling_size_MHz": 98.6, "highest_NQR_line_MHz": 49.3}, "Br2": {"Vzz_1e21_V_per_m2": -14.4, "asymmetry": 0.54, "Vzz_axis": "at 88° to its shortest bond (to Ta)", "isotope": "79Br", "quadrupole_coupling_size_MHz": 107, "highest_NQR_line_MHz": 56.2}}}, "structure": {"cell": {"a": 7.353, "c": 6.601}, "sites": [["Ta", "3d", 0.1307, 0.8693, 0], ["Se", "1a", 0, 0, 0.2862], ["I", "3d", 0.5024, 0.4976, 0.2384], ["Br", "1b", "1/3", "2/3", 0.7975], ["Br", "3d", 0.8335, 0.1665, 0.7453]], "relaxed_in": "r²SCAN+rVV10", "starting_structure": "a calculated one, made by putting other elements into a structure from the Materials Project or the Crystallography Open Database and relaxing it with the learned potential PET-OMat"}, "ground_state": {"method": "r²SCAN+rVV10", "program": "dft", "energy_above_hull_meV_per_atom": 17, "magnetic_order": "none"}, "notes_on_the_results": {"notes": ["By Löwdin's projections, Br1's p orbital along the axis of Vzz holds 1.86 electrons, and the two across it 1.76 each on average; Br2's p orbital along the axis of Vzz holds 1.81 electrons, and the two across it 1.69 each on average. These counts move charge from anions to cations, so they compare only between sites with like neighbours, and to about 0.03 electron. In our tests an imbalance of under 0.2 electron followed the gradient poorly.", "Where the asymmetry is near 1, Vzz's sign and axis say little.", "The remaining notes are on the crystal's structure and ground state.", "At its size, the gap in r²SCAN+rVV10 is typically 20 to 40% too narrow, by our tests, and can be under half the real one."]}, "run_times": {"this_property": ["r²SCAN+rVV10 single point with electric field gradients (11 atoms, 150 k-points): 48 s on 4 vCPUs (Intel Xeon).", "r²SCAN+rVV10 single point (11 atoms, 150 k-points): 43 s on 4 vCPUs (Intel Xeon).", "Together these used 6.1 vCPU-minutes."]}}